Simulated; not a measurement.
{"formula": "Rh2AuGa2", "space_group": "P4/mbm", "property": "optical response and colour of a metal", "method": {"name": "r²SCAN", "program": "dft", "known_error": "In our tests on 21 metals, its reflectance near 633 nm missed the measured one by 4 percentage points in the median, but by 19 to 28 in copper, TiN and AuAl₂, and in an earlier test by 38 in VN."}, "notes": ["The spectrum is that of independent particles, without local fields or spin–orbit coupling. The free electrons' damping isn't calculated, but taken as 0.1 eV. The transitions between bands are smeared by 0.1 eV, and their lifetimes, which would smooth peaks and dips, are left out.", "A reflectance is a flat surface's at normal incidence, and the colour is that of its mirror reflection in daylight. They and ε are means over polarisations. The film is free-standing and has that mean ε, and the sunlight is AM1.5G. The sphere is far smaller than the wavelength, and a value for a range is a mean over photon energy.", "r²SCAN puts the filled d bands of Au too high, so any transitions from them begin too low, in a true metal by some tenths of an eV.", "The lowest plasmon is taken as the first energy at which ε₁ rises through zero with an ε₂ under 2, or under 5 if that zero is sharp. The strongest peak of energy loss can lie far higher. Over 8 eV ε₁ often grazes zero, so the plasmon can be many eV wide, and another zero could have counted. Its energy hasn't been tested against measurement."], "structure": {"cell": {"a": 7.124, "c": 2.908}, "sites": [["Rh", "4g", 0.1513, 0.6513, 0], ["Au", "2b", 0, 0, 0.5], ["Ga", "4h", 0.3559, 0.8559, 0.5]], "relaxed_in": "r²SCAN", "starting_structure": "a calculated one from the Alexandria database"}, "values": {"unscreened_plasma_energy_of_free_electrons_eV": 4.93, "least_unscreened_plasma_energy_over_polarisations_eV": 4.77, "polarisation_of_plasmon_and_onset": "none, as they are those of the mean ε", "lowest_plasmon_eV": 13.74, "interband_onset_eV": null, "reflectance_percent": {"450 nm": 39, "550 nm": 49, "633 nm": 57, "650 nm": 59}, "permittivity_at_633_nm": {"ε1": -6.8, "ε2": 13}, "interband_ε2": {"0.5 eV": 58, "0.75 eV": 45, "1 eV": 25, "1.25 eV": 22, "1.5 eV": 20, "2 eV": 12, "3 eV": 9.0, "5 eV": 7.2}, "plasmonic_quality_−ε1/ε2_at_633_nm": 0.54, "colour_CIELAB": {"L*": 76, "a*": 3, "b*": 12, "C*": 12}, "sunlight_absorbed_by_an_opaque_piece_percent": 40, "daylight_through_a_10_nm_film_percent": 40, "width_of_hyperbolic_range_eV": 0.0, "absorption_of_a_small_sphere_in_water_um2_per_um3": {"400 to 700 nm": 22, "700 to 1350 nm": 6.3}, "mean_interband_ε2_from_800_to_2500_nm": 32}, "ground_state": {"method": "r²SCAN", "program": "dft", "energy_above_hull_meV_per_atom": 106, "magnetic_order": "none"}, "notes_on_the_results": {"notes": ["The free electrons' plasma energy is 4.93 eV (4.8 across c and 5.2 along c). The mean ε₁ first rises through zero at 2.54 eV, but with an ε₂ of 8.5 that is too damped to count as a plasmon. The lowest zero that is sharp, or has little loss, is the plasmon at 13.74 eV.", "Up to 8 eV, the mean ε₂ of the transitions between bands has a local peak of 10 at 6.2 eV. It is already over 1 at 0.3 eV, the lowest energy that is looked at, so no onset is given. A clear window, in which it stays under 1 just above the plasmon, is looked for only where the plasmon lies under 5 eV.", "At 633 nm, by axis, ε is −9.1 + 15i across c and −2.2 + 7.5i along c. Depending on the polarisation, it reflects 64% across c and 45% along c, a contrast of 19 points.", "The absorption of a small sphere of it in water has no strong, clear peak between 0.5 and 5 eV. The sphere's plasmon needs ε₁ near −3.5 and a small ε₂.", "From 2.07 eV to 2.85 eV, ε₁ is negative for one polarisation and positive for another, and that is the widest of several such stretches. But to count as hyperbolic it has to be larger in size than ε₂ in both, and no such range is 0.05 eV wide. Within that stretch it comes nearest at 2.24 eV, where ε is −5.9 + 10i across c and 3.8 + 7.8i along c."]}, "run_times": {"this_property": ["r²SCAN single point with independent-particle optics (10 atoms, 400 k-points, 200-point k-mesh for the optics, 148 bands, k·p interpolation between the k-points): 2.2 min on 4 vCPUs (Intel Xeon)."]}}